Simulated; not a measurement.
{"formula": "BaGa2Sn4", "space_group": "Cmmm", "property": "Mössbauer parameters", "of": {"nucleus": "119Sn"}, "method": {"name": "r²SCAN", "program": "dft", "known_error": "In our tests its isomer shifts missed 27 measured ones by 0.12 mm/s on average, and its splittings were typically a quarter off, and too large for tin(II)."}, "notes": ["The parameters are for atoms at rest. Velocities are for the γ ray of 23.87 keV. The splitting has the sign of eQVzz, for the excited level's tabulated quadrupole moment Q of −132 mb (Stone, IAEA, INDC(NDS)-0833, 2021). A site's number counts its element's sites in the structure's order.", "The isomer shift is against CaSnO₃ or SnO₂, from the density at the nucleus by a straight line that is fitted to the measured shifts of 27 sites. How well it ranks similar crystals hasn't been tested.", "Spin–orbit coupling is left out, which can move the gradients at and beside Sn. In our tests it moved some heavy elements' by next to nothing, and Bi's in Bi₂Se₃ by over half.", "The remaining notes are on the crystal's structure and ground state.", "r²SCAN puts grey tin, the reference for Sn, about 0.1 eV per atom too far below white tin, the metal (against the real difference in Mehl et al., arXiv:2010.07168). So a metal's formation energy can be about 0.1 eV too high for each Sn atom, as our fit to measured intermetallics also finds, with a wide scatter. That changes its energy above the hull only where elemental Sn is a competing phase."], "caution": "The crystal's structure or ground state is in some doubt; see the notes after the results.", "values": {"sites": {"Sn1": {"isomer_shift_mm_per_s": 2.42, "quadrupole_splitting_mm_per_s": 0.8, "Vzz_1e21_V_per_m2": -8.91, "asymmetry": 0.75, "Vzz_axis": "along b"}, "Sn2": {"isomer_shift_mm_per_s": 2.47, "quadrupole_splitting_mm_per_s": -0.48, "Vzz_1e21_V_per_m2": 5.83, "asymmetry": 0.1, "Vzz_axis": "along a"}}, "mean_isomer_shift_mm_per_s": 2.44}, "structure": {"cell": {"a": 5.487, "b": 13.034, "c": 5.427}, "sites": [["Ba", "2a", 0, 0, 0], ["Ga", "4j", 0, 0.4, 0.5], ["Sn", "4i", 0, 0.297, 0], ["Sn", "4j", 0, 0.1761, 0.5]], "relaxed_in": "r²SCAN", "starting_structure": "a calculated one from the Alexandria database"}, "ground_state": {"method": "r²SCAN", "program": "dft", "energy_above_hull_meV_per_atom": 136, "magnetic_order": "none"}, "notes_on_the_results": {"notes": ["At Sn2, a coarser mesh of k-points changes the quadrupole splitting by 0.05 mm/s.", "By Löwdin's projections, Sn1's valence shell holds 1.48 s and 2.47 p electrons, of which the p orbital along the axis of Vzz holds 0.93 electrons, and the two across it 0.77 each on average; Sn2's valence shell holds 1.46 s and 2.42 p electrons, of which the p orbital along the axis of Vzz holds 0.76 electrons, and the two across it 0.83 each on average. These counts move charge from anions to cations, so they compare only between sites with like neighbours, and to about 0.03 electron. In our tests an imbalance of under 0.2 electron followed the gradient poorly. In a few test crystals an s electron was worth about +3.6 mm/s of shift, and a p electron −0.4.", "The remaining notes are on the crystal's structure and ground state.", "The crystal's relaxation moved far from the starting structure."]}, "run_times": {"this_property": ["r²SCAN single point with electric field gradients, 2 runs (7 atoms): 16 s (972 k-points) and 19 s (2,048 k-points) on 16 vCPUs.", "r²SCAN single point (7 atoms, 504 k-points): 27 s on 4 vCPUs (AMD EPYC).", "Together these used 11 vCPU-minutes."]}}